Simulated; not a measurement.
{"formula": "KCrP2Se2S5", "space_group": "C2", "property": "effective masses", "method": {"name": "r²SCAN+rVV10 without spin–orbit coupling or phonons, as the bare bands' conductivity masses, averaged over each edge's carriers at 300 K", "program": "The DFT code and BoltzTraP2 26.3.1"}, "notes": ["A carrier's mass is the harmonic mean over directions.", "The distance to the next band is the least at one k-point, among the states within 0.1 eV of the edge.", "The moments are held in their order, which a real crystal may have lost at 300 K. Another order, even of nearly the same energy, can halve or double a heavy mass.", "The remaining notes are on the crystal's structure and ground state.", "Without a U, the gap in r²SCAN+rVV10 of a compound with moments on an open d shell can be several times too narrow.", "r²SCAN+rVV10 can choose the wrong magnetic order, or give one to a crystal that really has none."], "caution": "Some of these results are doubtful; see the notes after them.", "structure": {"cell": {"a": 8.67, "b": 9.684, "c": 6.372, "beta": 100.77}, "sites": [["K", "2a", 0, 0, 0], ["Cr", "2b", 0, 0.4454, 0.5], ["P", "4c", 0.2027, 0.7879, 0.5789], ["Se", "4c", 0.1894, 0.2675, 0.7024], ["S", "2b", 0, 0.9179, 0.5], ["S", "4c", 0.1532, 0.4162, 0.2241], ["S", "4c", 0.1534, 0.6164, 0.7331]], "relaxed_in": "r²SCAN+rVV10", "starting_structure": "a calculated one from the Open Quantum Materials Database"}, "values": {"electron_mass_mₑ": 3.3, "electron_masses_by_direction_mₑ": {"along b": 1.2, "at 2° from the normal to the ab plane": 21, "at 2° from a": 39}, "electron_density_of_states_mass_mₑ": 5.6, "effective_density_of_conduction_states_at_300_K_per_cm3": 3.3e+20, "distance_to_the_next_conduction_band_of_its_spin_eV": 0.07, "hole_mass_mₑ": 3.1, "hole_masses_by_direction_mₑ": {"at 7° from [101]": 1.9, "at 22° from c": 2.4, "along b": 31}, "hole_density_of_states_mass_mₑ": 3.3, "effective_density_of_valence_states_at_300_K_per_cm3": 1.5e+20, "distance_to_the_next_valence_band_of_its_spin_eV": 0.07}, "ground_state": {"method": "r²SCAN+rVV10", "program": "dft", "energy_above_hull_meV_per_atom": 2, "magnetic_order": "antiferromagnetic"}, "notes_on_the_results": {"notes": ["The magnetic cell is twice as large as the crystal's primitive cell. That folds the bands, so the next band can be the same one, brought from another wavevector."], "on_the_method": {"known_error": "We have no test on magnets or on bands as narrow as its electrons' and holes', whose masses depend strongly on the functional, and whose real carriers often hop as small polarons."}}, "run_times": {"this_property": ["r²SCAN+rVV10 single point with band energies, 5 runs (22 atoms, 80 k-points, spin-polarised): from 55 s (bands at 40 k-points) to 4.2 min (bands at 320 k-points) on 16 vCPUs, summing to 11 min.", "BoltzTraP2, band interpolation and Boltzmann transport (22 atoms, 18 bands, 535 irreducible k-points): 5 s on 4 vCPUs (AMD EPYC).", "Together these used 3.1 vCPU-hours."]}}